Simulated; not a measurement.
{"formula": "C17H22N2O2", "space_group": "P1", "property": "spin–orbit splittings at the band edges", "method": {"name": "r²SCAN with spin–orbit coupling", "program": "dft", "known_error": "In our tests on 11 semiconductors with no atom heavier than tellurium, r²SCAN's split-off energies were typically 5% under the measured ones (in Carrier and Wei, arXiv:cond-mat/0403409), while its gaps are usually too narrow, and its spin splittings have had only one test against measurement (Sakano et al., arXiv:1205.3005)."}, "notes": ["The bands, and so the gap, were made self-consistent with spin–orbit coupling, with no atom moved.", "Coordinates of k are in the reciprocal axes of the conventional cell.", "The remaining notes are on the crystal's structure and ground state.", "In a crystal of molecules, the gap in r²SCAN+rVV10 was typically 35 to 45% narrower than by G₀W₀ in our tests."], "structure": {"cell": {"a": 4.748, "b": 5.764, "c": 13.151, "alpha": 84.87, "beta": 84.95, "gamma": 82.47}, "sites": [["C", "1a", 0, 0, 0], ["C", "1a", 0.0586, 0.6552, 0.4002], ["C", "1a", 0.1387, 0.2751, 0.3359], ["C", "1a", 0.1982, 0.4266, 0.4059], ["C", "1a", 0.2439, 0.0154, 0.5846], ["C", "1a", 0.2024, 0.1494, 0.94], ["C", "1a", 0.2728, 0.3503, 0.9791], ["C", "1a", 0.3243, 0.0944, 0.8434], ["C", "1a", 0.4139, 0.3566, 0.484], ["C", "1a", 0.4609, 0.4882, 0.9237], ["C", "1a", 0.5182, 0.2295, 0.7886], ["C", "1a", 0.5956, 0.6608, 0.1783], ["C", "1a", 0.5901, 0.4279, 0.8285], ["C", "1a", 0.8065, 0.5809, 0.2565], ["C", "1a", 0.8112, 0.5725, 0.7774], ["C", "1a", 0.866, 0.7311, 0.3269], ["C", "1a", 0.9459, 0.3514, 0.2626], ["H", "1a", 0.084, 0.924, 0.0722], ["H", "1a", -0.0382, 0.8556, 0.9569], ["H", "1a", 0.1028, 0.7761, 0.4537], ["H", "1a", 0.2432, 0.0959, 0.3394], ["H", "1a", 0.1789, 0.4, 0.0536], ["H", "1a", 0.2675, 0.9439, 0.8092], ["H", "1a", 0.3605, 0.4687, 0.5475], ["H", "1a", 0.3922, 0.5937, 0.2008], ["H", "1a", 0.5089, 0.6458, 0.9544], ["H", "1a", 0.6525, 0.0451, 0.5328], ["H", "1a", 0.6231, 0.3946, 0.4501], ["H", "1a", 0.6156, 0.1758, 0.7152], ["H", "1a", 0.5546, 0.8521, 0.1691], ["H", "1a", 0.6731, 0.5968, 0.104], ["H", "1a", 0.6514, 0.6634, 0.6358], ["H", "1a", 0.7582, 0.9093, 0.3254], ["H", "1a", 0.7618, 0.7541, 0.797], ["H", "1a", 0.7948, 0.1028, 1.0189], ["H", "1a", 0.8949, 0.4132, 0.6371], ["H", "1a", 0.9018, 0.2301, 0.209], ["H", "1a", 1.0099, 0.6775, 0.6409], ["H", "1a", 1.0202, 0.506, 0.804], ["O", "1a", 0.3129, 0.8109, 0.6286], ["O", "1a", 0.9968, 0.1264, 0.5948], ["N", "1a", 0.4487, 0.1101, 0.52], ["N", "1a", 0.8408, 0.5789, 0.664]], "relaxed_in": "r²SCAN+rVV10", "starting_structure": "a measured one from the Crystallography Open Database"}, "values": {"r²SCAN_gap_without_the_coupling_eV": 3.63, "r²SCAN_gap_with_the_coupling_eV": 3.63, "valence_top_at": "zone-boundary point k = (0.5, 0, 0)", "conduction_bottom_at": "zone-boundary point k = (0, 0.5, 0.5)", "valence_spin_splitting_meV": 0, "valence_spin_splitting_coefficient_α_eV_Å": "under 0.05", "conduction_spin_splitting_meV": 0, "conduction_spin_splitting_coefficient_α_eV_Å": "under 0.05"}, "ground_state": {"method": "r²SCAN+rVV10", "program": "dft", "energy_above_hull_meV_per_atom": 105, "magnetic_order": "none"}, "notes_on_the_results": {"notes": ["Without the coupling, neither edge is a threefold level that lies clear of the other bands, so no split-off energy is given.", "Spins at the valence edge: the band's two branches lie within 1 meV of each other. Near the zone-boundary point k = (0.5, 0, 0) they have no splitting that is linear in k, or one with a coefficient under 0.05 eV Å.", "Spins at the conduction edge: the band's two branches lie within 1 meV of each other. Near the zone-boundary point k = (0, 0.5, 0.5) they have no splitting that is linear in k, or one with a coefficient under 0.05 eV Å.", "The remaining notes are on the crystal's structure and ground state.", "Its volume ends 6% smaller than in the measured structure from which it began. The calculation leaves out thermal and zero-point expansion."]}, "run_times": {"this_property": ["r²SCAN single point, 2 runs (43 atoms): 8 s (32 k-points) and 20 s (120 k-points) on 16 vCPUs (AMD EPYC).", "r²SCAN single point with band energies, 2 runs (43 atoms, 32 k-points): 15 s (bands at 30 k-points) and 22 s (bands at 103 k-points) on 16 vCPUs (AMD EPYC).", "r²SCAN+SOC single point with band energies (43 atoms, 32 k-points, with a search for the band edges over many further k-points): 78 s on 16 vCPUs (AMD EPYC).", "Together these used 38 vCPU-minutes."]}}